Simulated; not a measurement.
{"material": "amorphous SiO₂/largely crystalline HfO₂ with an oxide layer of 50% Ac and 50% Sn", "family": "dipole layers between amorphous silica and largely crystalline hafnia", "design": {"dopant": "Ac", "codopant": "Sn", "share": 50}, "added_cations_1e14_per_cm2": {"Ac": 3.63, "Sn": 3.63}, "method": "Learned potentials made this structure. NEP89 quenched the two films, and PET-MAD relaxed them, and then, with every mass set to 25 u, melted the middle of the stack at 5000 K, held it at 3200 K for 4.5 ps, cooled it to 1400 K in 9 ps and then to 100 K, and relaxed it. r²SCAN at 500 eV (PAW, Γ point, dipole correction) then relaxed it for up to 12 steps, towards 0.12 eV/Å. Atoms tagged 0 stayed where the potentials put them, and those tagged 2 moved as one body. The undoped stacks' and crystalline oxides' values were calculated beforehand in the DFT code, with the same PAW files. A threshold shift is the vacuum step of a blank, which is the same stack with a layer of HfO₂, less this stack's.", "check_against_measurements": "This method missed its check: for six elements, differences between mean shifts were 0.32 V off, where 0.25 was allowed and predicting no change gives 0.44. That supports a large change's direction, and not its size. The other quantities are unchecked. No measured shift was compared for Ac. No measured shift was compared for Sn.", "limits": "There is no silicon channel, gate metal or fixed charge, and the layer was put at the interface by hand. The potentials have no explicit long-range electrostatics. PET-MAD's energies favour large dipoles more than r²SCAN's do, so it probably exaggerates differences between layers. The slab's free faces can set its gap. The melt's height is fixed by an assumed volume for each oxide, which the added thickness mostly repeats.", "note": "This is one small glass. Its step scatters from glass to glass by 0.6 to 1.2 V, depending on the layer, so only the mean of many is a prediction. A state's shares are as the DFT code divides it among the atoms, and another division would give other shares.", "zero_of_the_shifts": "The blank only adds HfO₂ to HfO₂, which should shift nothing, yet its vacuum step lies 0.26 ± 0.05 V from that of the stack with no layer, for an unknown cause. So the zero of these shifts is unsure by about that much, and those from the blank were mostly more negative than the measured ones.", "threshold_shift_of_all_cells_V": {"mean": -0.503, "standard_error": 0.077, "cells": 111, "mean_from_the_stack_with_no_layer": -0.244}, "r2SCAN": {"vacuum_step_hafnia_less_silica_eV": -1.099, "slab_gap_eV": 2.696, "highest_filled_state_shares": {"Si": 0.01, "O": 0.94, "Hf": 0.0, "Sn": 0.01, "Ac": 0.03}, "lowest_empty_state_shares": {"Si": 0.05, "O": 0.59, "Hf": 0.01, "Sn": 0.34, "Ac": 0.02}, "threshold_shift_V": -0.445, "largest_force_left_eV_per_angstrom": 0.062, "dopants": {"Ac": {"effective_coordination_number": 5.4, "oxygen_bond_angstrom": 2.517, "share_of_its_oxygens_on_Si": 0.57, "share_of_its_oxygens_on_Hf": 0.29}, "Sn": {"effective_coordination_number": 4.62, "oxygen_bond_angstrom": 2.005, "share_of_its_oxygens_on_Si": 0.33, "share_of_its_oxygens_on_Hf": 0.33}}, "Si_O_Si_bridges": 42, "oxygens_on_one_Si": 12, "O_O_bonds": 0}, "structure_from_the_learned_potentials": {"cell_angstrom": [10.5, 10.5, 30.0], "elements": "Si O Si Si Si O O O O Si O O Si O O O O O Si O O Si O O Si Si O Si O Si O O O O Si O O Si O Si O O O Si Si O Si Si Si O Si O O O Si O O O O O O O O Si O O O O O Si O O Hf O Hf O O O O O O Hf O O O Hf Hf O Hf O O Hf Hf Hf O O Hf O Hf O O Hf Hf Hf O Hf O O O Hf O O Hf Hf Hf O O O O O O Hf O O Hf O O O O O O O O O O Hf O O Hf Hf O O O O O O O O Sn Sn O Ac Ac O O O O O O O Sn Ac Ac O Sn O", "tags": "0000100111000100000111001101100111011011100001101100001110011011110010002212121222122121222221112111211221222211221221211221112222211111121111111111111111111111111111", "positions_angstrom": [[8.664, 9.329, 6.485], [10.185, 8.838, 6.424], [7.684, 6.596, 6.338], [7.259, 2.282, 8.764], [7.918, 8.79, 11.879], [2.057, 10.131, 6.406], [5.978, 1.662, 7.97], [2.51, 6.179, 11.758], [4.088, 9.943, 12.944], [2.75, 2.345, 9.353], [9.453, 3.037, 5.492], [3.985, 9.291, 7.882], [4.941, 5.082, 6.512], [10.013, 10.123, 9.601], [10.035, 4.465, 7.741], [1.264, 8.725, 8.47], [8.048, 9.364, 8.005], [1.68, 3.224, 8.538], [7.469, 8.053, 8.805], [8.666, 8.795, 20.811], [3.736, 7.364, 9.979], [1.054, 2.065, 11.925], [6.226, 5.941, 5.995], [8.746, 0.332, 5.875], [5.155, 4.334, 9.408], [4.068, 6.485, 11.336], [8.416, 2.32, 7.649], [9.189, 0.605, 10.58], [4.134, 3.128, 9.493], [5.539, 1.998, 6.425], [4.389, 0.881, 6.154], [3.298, 8.732, 17.174], [0.447, 7.773, 10.765], [7.898, 1.385, 9.966], [3.386, 0.126, 7.196], [2.284, 2.068, 10.879], [0.452, 4.861, 10.208], [2.026, 5.938, 6.359], [8.782, 10.177, 11.832], [5.23, 10.286, 11.778], [6.673, 3.663, 9.458], [6.88, 1.986, 5.502], [7.811, 8.13, 5.737], [4.512, 8.522, 9.183], [0.859, 4.606, 8.655], [10.206, 1.715, 11.117], [10.282, 4.577, 11.695], [1.22, 8.806, 6.848], [1.152, 7.017, 12.016], [4.954, 5.168, 10.789], [9.922, 4.499, 6.112], [8.8, 5.603, 5.716], [1.813, 5.718, 7.96], [5.887, 7.891, 8.664], [9.506, 9.224, 16.83], [0.077, 5.949, 12.604], [1.397, 8.12, 13.235], [4.932, 5.23, 8.115], [3.539, 5.602, 5.893], [1.881, 9.889, 10.765], [1.345, 1.049, 13.178], [0.9, 5.006, 5.595], [4.823, 9.682, 10.315], [0.754, 9.124, 9.907], [7.888, 8.143, 10.367], [8.338, 7.805, 13.051], [4.967, 3.49, 6.201], [1.839, 7.519, 6.106], [7.255, 5.455, 16.922], [8.409, 1.913, 6.078], [7.998, 6.759, 7.953], [3.024, 1.074, 8.439], [6.158, 5.174, 22.983], [7.27, 3.424, 22.692], [4.735, 0.066, 20.352], [9.991, 10.422, 22.495], [0.702, 1.622, 20.87], [7.6, 1.675, 24.506], [0.744, 8.595, 20.751], [4.791, 1.672, 24.458], [9.99, 3.417, 22.49], [3.494, 10.422, 24.081], [3.459, 8.946, 20.004], [2.021, 10.421, 22.689], [7.271, 10.427, 22.693], [1.869, 8.545, 18.573], [0.906, 1.672, 22.972], [5.496, 5.205, 20.711], [0.908, 8.672, 22.974], [2.349, 8.673, 24.504], [2.349, 1.674, 24.497], [8.746, 3.422, 24.079], [0.908, 5.17, 22.972], [9.594, 3.104, 20.395], [7.924, 2.472, 16.843], [8.729, 7.983, 16.117], [6.159, 8.676, 22.981], [2.864, 3.757, 19.548], [9.902, 7.056, 20.415], [8.102, 4.168, 19.806], [4.742, 10.425, 22.498], [4.466, 7.151, 20.334], [1.478, 5.117, 18.817], [8.745, 10.424, 24.081], [7.602, 5.173, 24.508], [2.09, 1.775, 19.24], [10.043, 1.673, 24.451], [4.792, 5.173, 24.457], [2.02, 6.922, 22.69], [6.155, 1.675, 22.982], [2.442, 2.462, 17.13], [8.745, 1.366, 20.103], [3.494, 6.921, 24.082], [3.492, 3.422, 24.081], [9.985, 10.368, 20.301], [9.988, 6.921, 22.491], [4.792, 8.672, 24.454], [5.2, 1.253, 16.212], [2.349, 5.172, 24.503], [0.355, 3.148, 18.77], [5.915, 1.715, 20.836], [8.748, 6.922, 24.082], [7.602, 8.678, 24.508], [4.879, 7.005, 12.579], [4.653, 3.273, 20.428], [2.916, 6.531, 19.231], [4.741, 6.922, 22.498], [10.044, 5.17, 24.447], [4.741, 3.422, 22.499], [2.021, 3.424, 22.686], [10.044, 8.667, 24.45], [7.366, 2.196, 14.286], [3.377, 1.595, 20.79], [5.902, 8.714, 20.898], [5.213, 4.001, 15.567], [7.324, 8.548, 19.353], [5.392, 3.64, 18.519], [7.27, 6.926, 22.698], [4.781, 10.002, 17.184], [6.817, 5.262, 18.808], [3.873, 0.814, 18.526], [8.238, 6.726, 19.337], [6.04, 10.015, 18.712], [5.784, 7.14, 18.831], [1.089, 10.485, 18.895], [0.479, 6.971, 18.703], [9.201, 0.159, 16.043], [9.375, 4.342, 15.312], [7.269, 0.872, 15.777], [7.32, 3.996, 15.561], [0.764, 3.529, 12.526], [10.406, 6.486, 15.377], [6.434, 7.369, 14.388], [6.44, 9.317, 12.344], [5.584, 1.322, 11.779], [7.012, 5.139, 13.939], [0.375, 5.175, 20.682], [6.338, 9.559, 15.866], [0.581, 8.812, 16.813], [1.111, 5.036, 16.873], [2.201, 9.849, 12.68], [10.497, 2.636, 16.381], [6.691, 3.388, 12.299], [8.985, 9.448, 18.396], [4.365, 2.909, 16.932], [8.782, 4.147, 11.632]]}, "structure_after_r2SCAN": {"cell_angstrom": [10.5, 10.5, 30.0], "elements": "Si O Si Si Si O O O O Si O O Si O O O O O Si O O Si O O Si Si O Si O Si O O O O Si O O Si O Si O O O Si Si O Si Si Si O Si O O O Si O O O O O O O O Si O O O O O Si O O Hf O Hf O O O O O O Hf O O O Hf Hf O Hf O O Hf Hf Hf O O Hf O Hf O O Hf Hf Hf O Hf O O O Hf O O Hf Hf Hf O O O O O O Hf O O Hf O O O O O O O O O O Hf O O Hf Hf O O O O O O O O Sn Sn O Ac Ac O O O O O O O Sn Ac Ac O Sn O", "tags": "0000100111000100000111001101100111011011100001101100001110011011110010002212121222122121222221112111211221222211221221211221112222211111121111111111111111111111111111", "positions_angstrom": [[8.664, 9.329, 6.485], [10.185, 8.838, 6.424], [7.684, 6.596, 6.338], [7.259, 2.282, 8.764], [7.928, 8.787, 11.89], [2.057, 10.131, 6.406], [5.978, 1.662, 7.97], [2.434, 6.144, 11.644], [4.091, 10.023, 12.972], [2.752, 2.346, 9.355], [9.453, 3.037, 5.492], [3.985, 9.291, 7.882], [4.941, 5.082, 6.512], [10.016, 10.155, 9.561], [10.035, 4.465, 7.741], [1.264, 8.725, 8.47], [8.048, 9.364, 8.005], [1.68, 3.224, 8.538], [7.469, 8.053, 8.805], [8.088, 9.0, 20.564], [3.654, 7.338, 9.833], [1.051, 2.062, 11.914], [6.226, 5.941, 5.995], [8.746, 0.332, 5.875], [5.14, 4.346, 9.402], [3.972, 6.529, 11.231], [8.416, 2.32, 7.649], [9.194, 0.612, 10.571], [4.137, 3.131, 9.483], [5.539, 1.998, 6.425], [4.389, 0.881, 6.154], [2.74, 8.956, 16.935], [0.387, 7.795, 10.737], [7.893, 1.387, 9.964], [3.386, 0.126, 7.196], [2.293, 2.082, 10.88], [0.443, 4.856, 10.194], [2.026, 5.938, 6.359], [8.823, 10.156, 11.812], [5.22, 10.293, 11.764], [6.666, 3.684, 9.41], [6.88, 1.986, 5.502], [7.811, 8.13, 5.737], [4.512, 8.522, 9.183], [0.859, 4.606, 8.655], [10.215, 1.727, 11.083], [10.268, 4.572, 11.675], [1.22, 8.806, 6.848], [1.114, 7.017, 11.96], [4.909, 5.212, 10.759], [9.922, 4.499, 6.112], [8.8, 5.603, 5.716], [1.813, 5.718, 7.96], [5.887, 7.891, 8.664], [8.972, 9.468, 16.624], [0.041, 5.959, 12.558], [1.391, 8.115, 13.175], [4.932, 5.23, 8.115], [3.539, 5.602, 5.893], [1.88, 9.887, 10.744], [1.328, 1.018, 13.14], [0.9, 5.006, 5.595], [4.782, 9.63, 10.341], [0.737, 9.141, 9.894], [7.874, 8.147, 10.367], [8.326, 7.807, 13.068], [4.967, 3.49, 6.201], [1.839, 7.519, 6.106], [6.569, 5.776, 16.652], [8.409, 1.913, 6.078], [7.998, 6.759, 7.953], [3.024, 1.074, 8.439], [5.551, 5.385, 22.715], [6.663, 3.635, 22.425], [4.156, 0.278, 20.096], [9.384, 10.632, 22.227], [0.122, 1.845, 20.607], [6.994, 1.886, 24.239], [0.157, 8.797, 20.488], [4.185, 1.882, 24.191], [9.383, 3.628, 22.223], [2.887, 10.632, 23.814], [2.884, 9.156, 19.771], [1.415, 10.631, 22.422], [6.664, 10.637, 22.425], [1.309, 8.75, 18.332], [0.299, 1.882, 22.704], [4.936, 5.42, 20.46], [0.301, 8.882, 22.706], [1.743, 8.883, 24.236], [1.742, 1.885, 24.23], [8.139, 3.632, 23.812], [0.301, 5.381, 22.705], [9.031, 3.331, 20.106], [7.318, 2.759, 16.767], [8.19, 8.231, 15.935], [5.552, 8.886, 22.713], [2.304, 3.969, 19.286], [9.333, 7.249, 20.134], [7.551, 4.418, 19.534], [4.135, 10.635, 22.231], [3.889, 7.37, 20.077], [0.934, 5.322, 18.542], [8.138, 10.634, 23.814], [6.996, 5.383, 24.241], [1.526, 1.981, 18.977], [9.437, 1.883, 24.183], [4.185, 5.384, 24.189], [1.413, 7.132, 22.423], [5.549, 1.885, 22.714], [1.917, 2.629, 16.874], [8.172, 1.594, 19.852], [2.888, 7.131, 23.815], [2.885, 3.632, 23.814], [9.401, 10.59, 20.034], [9.382, 7.131, 22.223], [4.185, 8.882, 24.186], [4.655, 1.494, 16.013], [1.742, 5.382, 24.235], [-0.192, 3.376, 18.494], [5.333, 1.928, 20.575], [8.141, 7.132, 23.814], [6.995, 8.888, 24.24], [4.674, 7.262, 12.416], [4.083, 3.486, 20.159], [2.346, 6.757, 18.983], [4.134, 7.132, 22.23], [9.437, 5.38, 24.18], [4.134, 3.632, 22.231], [1.414, 3.634, 22.418], [9.437, 8.877, 24.182], [7.05, 2.349, 14.21], [2.799, 1.816, 20.534], [5.323, 8.922, 20.645], [4.689, 4.204, 15.289], [6.758, 8.766, 19.11], [4.811, 3.887, 18.254], [6.663, 7.136, 22.43], [4.221, 10.232, 16.957], [6.235, 5.498, 18.548], [3.294, 1.0, 18.297], [7.662, 6.953, 19.06], [5.475, 10.244, 18.49], [5.202, 7.365, 18.586], [0.526, 10.693, 18.66], [-0.095, 7.164, 18.418], [8.688, 0.418, 15.882], [8.84, 4.672, 15.233], [6.76, 1.125, 15.724], [6.811, 4.232, 15.395], [0.745, 3.526, 12.523], [9.99, 6.785, 15.132], [6.158, 7.551, 14.357], [6.461, 9.372, 12.333], [5.526, 1.328, 11.648], [6.567, 5.278, 13.723], [-0.202, 5.386, 20.434], [5.843, 9.811, 15.748], [0.043, 9.047, 16.586], [0.733, 5.222, 16.603], [2.221, 9.837, 12.651], [10.023, 2.891, 16.06], [6.595, 3.443, 12.161], [8.436, 9.687, 18.182], [3.797, 3.175, 16.638], [8.774, 4.145, 11.614]]}, "run_times": ["melt and quench of 2 cells with the learned potential PET-MAD, 64 runs (166 atoms): 2,729 to 7,114 s each on 4 vCPUs (AMD EPYC, Intel Xeon).", "r²SCAN relaxation, 127 runs (166 atoms): 375 to 3,554 s each on 16 vCPUs (AMD EPYC, Intel Xeon).", "HSE06 single point, 3 runs (166 atoms): 745 to 1,917 s each on 16 vCPUs (AMD EPYC, Intel Xeon)."]}